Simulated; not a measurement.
{"formula": "Ti10GaSb6", "space_group": "P-31m", "property": "electric field gradients and quadrupole couplings", "method": {"name": "r²SCAN", "program": "dft", "known_error": "In our tests on 74 crystals, 83 quadrupole couplings of various elements lay typically 10% from the measured ones, and within 25% four times in five, though small ones can be far off."}, "notes": ["The gradients are for atoms at rest. Vzz is the tensor's principal value of largest size. A coupling is the size of eQVzz/h, for the isotope's tabulated quadrupole moment Q (Stone, IAEA, INDC(NDS)-0833, 2021). A site's number counts its element's sites in the structure's order.", "Spin–orbit coupling is left out, which can move the gradients at and beside Sb. In our tests it moved some heavy elements' by next to nothing, and Bi's in Bi₂Se₃ by over half."], "caution": "Some of these results are doubtful; see the notes after them.", "structure": {"cell": {"a": 8.091, "c": 5.5}, "sites": [["Ti", "2c", "1/3", "2/3", 0], ["Ti", "2d", "1/3", "2/3", 0.5], ["Ti", "6k", 0.2615, 0, 0.2634], ["Ga", "1a", 0, 0, 0], ["Sb", "6k", 0.3855, 0, 0.7521]], "relaxed_in": "r²SCAN", "starting_structure": "a calculated one from the Alexandria database"}, "values": {"sites": {"Ti1": {"Vzz_1e21_V_per_m2": -3.36, "asymmetry": 0.0, "isotope": "49Ti", "quadrupole_coupling_size_MHz": 20.0, "highest_NQR_line_MHz": 4.29}, "Ti2": {"Vzz_1e21_V_per_m2": -3.06, "asymmetry": 0.0, "isotope": "49Ti", "quadrupole_coupling_size_MHz": 18.3, "highest_NQR_line_MHz": 3.91}, "Ti3": {"Vzz_1e21_V_per_m2": -1.66, "asymmetry": 0.94, "isotope": "49Ti", "quadrupole_coupling_size_MHz": 9.9, "highest_NQR_line_MHz": 1.92}, "Ga": {"Vzz_1e21_V_per_m2": -3.64, "asymmetry": 0.0, "isotope": "69Ga", "quadrupole_coupling_size_MHz": 15.1, "highest_NQR_line_MHz": 7.53}, "Sb": {"Vzz_1e21_V_per_m2": 9.34, "asymmetry": 0.75, "Vzz_axis": "towards a neighbouring Ti", "isotope": "121Sb", "quadrupole_coupling_size_MHz": 123, "highest_NQR_line_MHz": 33.8}}}, "ground_state": {"method": "r²SCAN", "program": "dft", "energy_above_hull_meV_per_atom": 6, "magnetic_order": "none"}, "notes_on_the_results": {"notes": ["By Löwdin's projections, Sb's p orbital along the axis of Vzz holds 1.21 electrons, and the two across it 1.29 each on average. These counts move charge from anions to cations, so they compare only between sites with like neighbours, and to about 0.03 electron. In our tests an imbalance of under 0.2 electron followed the gradient poorly.", "At Ti1, Ti2, Ti3 and Ga, a coarser mesh of k-points may change the gradient by up to a quarter, or by 0.04 × 10²¹ V/m² where it is small.", "Where the asymmetry is near 1, Vzz's sign and axis say little."]}, "run_times": {"this_property": ["r²SCAN single point with electric field gradients, 2 runs (17 atoms): 12 s (324 k-points) and 24 s (768 k-points) on 16 vCPUs (AMD EPYC).", "r²SCAN single point (17 atoms, 324 k-points): 19 s on 16 vCPUs (AMD EPYC).", "Together these used 15 vCPU-minutes."]}}